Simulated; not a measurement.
{"formula": "YFe5Ga7", "space_group": "Imm2", "property": "orbital make-up of the electronic states", "method": {"name": "r²SCAN, with Löwdin's projections of the states", "program": "our DFT code", "known_error": "In our tests on 61 crystals, our DFT code and VASP agreed within 0.05 eV on a centre and 1 point on a share nine times in ten, but another choice of orbitals often changes a share by 10 to 60% of itself, and typically moves a centre by 0.1 eV, or by 0.3 for an early metal's d and 0.7 for a metal's p."}, "notes": ["Our DFT code projects the states on free atoms' orbitals, made orthogonal by Löwdin's method, and our own script averages over energy, so counts and shares are approximate.", "A shell's centre is the mean energy of the middle 80% of its filled states, over all its element's atoms, and its marks are the means around their 10% and 90% points. Its count includes its share of the bonds, so a formally empty shell has one too.", "Energies are from the Fermi level, and states are counted down to −12 eV, or −17 for Y 4d, Ga 4s and Ga 4p. A shell may have gaps between its marks, so its centre is a mean and needn't be a level. Weight in a distant band can pull a mark far out, and the centre too.", "Densities of states are of both spins, and are converged to about 5%, except beside narrow peaks and in dips. Those at the Fermi level are averaged over about 0.1 eV, so beside a steep edge they take in its tail.", "The rest of the states lies in shells that aren't named, such as most elements' outer s, or in no orbital, as between the atoms. Most metals' empty p shells aren't projected on, so their neighbours' counts and shares take in part of that weight.", "The d shell of Y is wide enough to take in part of the neighbours' states, so its weight in the filled states and at the Fermi level can be too high.", "The remaining notes are on the crystal's structure and ground state.", "r²SCAN can give a metal moments that are too large, or that the real one lacks, and can choose the wrong order."], "structure": {"cell": {"a": 5.05, "b": 8.661, "c": 8.686}, "sites": [["Y", "2a", 0, 0, 0], ["Fe", "2b", 0, 0.5, 0.2618], ["Fe", "8e", 0.2481, 0.2498, 0.7534], ["Ga", "2a", 0, 0, 0.3405], ["Ga", "2a", 0, 0, 0.6696], ["Ga", "2b", 0, 0.5, 0.7338], ["Ga", "4d", 0, 0.2924, 0.4972], ["Ga", "4d", 0, 0.3418, 0.01]], "relaxed_in": "r²SCAN", "starting_structure": "a calculated one from the Alexandria database"}, "values": {"filled_shells": {"Y 4d": {"electrons_per_atom": 2.4, "centre_eV": -2.76, "lower_mark_eV": -7.2, "upper_mark_eV": -0.5}, "Fe 3d": {"electrons_per_atom": 6.8, "centre_eV": -2.59, "lower_mark_eV": -4.5, "upper_mark_eV": -0.8}, "Ga 4s": {"electrons_per_atom": 1.1, "centre_eV": -6.87, "lower_mark_eV": -10.3, "upper_mark_eV": -2.5}, "Ga 4p": {"electrons_per_atom": 2.3, "centre_eV": -3.89, "lower_mark_eV": -8.6, "upper_mark_eV": -1.0}}, "states_at_the_fermi_level_per_eV_per_atom": 0.42, "mean_states_per_eV_per_atom_in_ranges_from_the_fermi_level": {"−1.5 to 0 eV": 0.64, "−0.3 to 0 eV": 0.42, "0 to 0.3 eV": 0.39, "0 to 1.5 eV": 0.49}, "shares_at_the_fermi_level_percent": {"Fe 3d": 62, "Ga 4p": 21, "Y 4d": 9, "Ga 4s": 4, "the rest": 5}, "states_at_the_fermi_level_per_eV_per_atom_of_its_element": {"Y 4d": 0.47, "Fe 3d": 0.68, "Ga 4s": 0.031, "Ga 4p": 0.16}}, "ground_state": {"method": "r²SCAN", "program": "our DFT code", "energy_above_hull_meV_per_atom": 0, "magnetic_order": "ferromagnetic"}, "notes_on_the_results": {"notes": ["Within 1.5 eV of the Fermi level the density of states, per eV and atom and averaged over about 0.1 eV, is highest (0.91) at the lower end of that range. Within 1.5 eV of the Fermi level it is lowest (0.38) at +0.20 eV."]}, "run_times": {"this_property": ["Our DFT code, r²SCAN single point with density of states (13 atoms, 8×8×8 k-mesh, 15×15×15 k-mesh for the density of states, spin-polarised): 4.5 min on 16 vCPUs (AMD EPYC)."]}}